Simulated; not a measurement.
{"formula": "Ni2Pt3Zn", "space_group": "P4/mmm", "property": "Bader charges", "method": {"name": "r²SCAN, with Bader's analysis of the density", "program": "our DFT code", "known_error": "In our tests on over 100 crystals, our DFT code's and VASP's mean charges of an element differed by 0.01 e in the median, and by about 0.3 e at most, in perchlorates, where our DFT code's match a calculation with all the electrons."}, "notes": ["Sites are numbered by element in the order of the structure's list, and are given only where an element's atoms differ by 0.05 e or more.", "A Bader charge is not an oxidation state: in a salt it's usually smaller, and in an alloy it also counts how the atoms share the space.", "Our own script averages the atoms' charges, and gives any maximum of the density on a bond between two like atoms of a non-metal or metalloid to those atoms.", "Electrons between the atoms, as in an electride, count as an atom's unless the density has a maximum there.", "The values leave out spin–orbit coupling.", "The remaining notes are on the crystal's structure and ground state.", "r²SCAN can give a metal moments that are too large, or that the real one lacks, and can choose the wrong order."], "caution": "The crystal's structure or ground state is in some doubt; see the notes after the results.", "structure": {"cell": {"a": 2.758, "c": 10.63}, "sites": [["Ni", "2g", 0, 0, 0.1636], ["Pt", "1c", 0.5, 0.5, 0], ["Pt", "2h", 0.5, 0.5, 0.328], ["Zn", "1b", 0, 0, 0.5]], "relaxed_in": "r²SCAN", "starting_structure": "a calculated one from the Alexandria database"}, "values": {"mean_charges_e": {"Ni": 0.45, "Pt": -0.51, "Zn": 0.64}, "charges_of_unlike_sites_e": {"Pt1": -0.44, "Pt2": -0.55}, "mean_basin_volumes_Å3": {"Ni": 9.9, "Pt": 17.0, "Zn": 10.1}}, "ground_state": {"method": "r²SCAN", "program": "our DFT code", "energy_above_hull_meV_per_atom": 19, "magnetic_order": "ferromagnetic", "kind_of_order_is_decided_in_this_method": false}, "notes_on_the_results": {"notes": ["The remaining notes are on the crystal's structure and ground state.", "The magnetic order is undecided, since the lowest states are too close to rank with confidence."]}, "run_times": {"this_property": ["Our DFT code, r²SCAN single point with Bader charges (6 atoms, 1,296 k-points, spin-polarised): 89 s on 4 vCPUs (AMD EPYC)."]}}